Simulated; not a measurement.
{"formula": "ZrAg2", "space_group": "Cmcm", "property": "relaxed structure and formation energy", "method": {"name": "r²SCAN", "program": "dft", "known_error": "On alloys and other crystals with few anions or none in our tests, it missed measured formation enthalpies by 0.05 eV per atom and volumes by 1.5% on average. Its competing phases and elements may have used any of our builds. Put on one zero, their energies agreed within 0.13 meV per atom in nine of ten, but about one magnetic run in fifty ended in another state."}, "notes": ["A learned potential took the relaxation's first steps, and DFT finished it. No distortion of lower symmetry was looked for, except any that an order of spins or orbitals brings, so the crystal may be unstable against one.", "The hull is built from a list of measured and predicted phases of these elements, in the same method. Most of those were relaxed by a learned potential and then loosely by DFT, which in a few left the potential's cell as it was.", "In our tests the cohesive energies of 22 transition metals missed by 0.4 eV per atom on average, and a compound carries its elements' errors in proportion.", "The states at the Fermi level are averaged over about 0.1 eV.", "The formation energy is relative to ω-Zr (lower in r²SCAN than its usual form) and fcc Ag.", "r²SCAN can give a metal moments that are too large, or that the real one lacks, and can choose the wrong order."], "values": {"formation_energy_eV_per_atom": -0.055, "energy_above_hull_meV_per_atom": 27, "cohesive_energy_eV_per_atom": 3.86, "band_gap_eV": 0.0, "states_at_fermi_level_per_eV_per_atom": 0.29, "unenhanced_sommerfeld_coefficient_mJ_per_K2_per_mol_of_atoms": 0.67, "density_g_per_cm3": 9.03, "volume_Å3_per_atom": 18.81, "magnetic_order": "antiferromagnetic", "kind_of_order_is_decided_in_this_method": true, "net_moment_μB_per_formula_unit": 0.0, "dimensions_of_bonding": 3, "is_polar": false, "nearest_neighbours_Å": {"Ag–Ag": 2.91, "Zr–Ag": 2.93}, "neighbours": {"Zr": "10 Ag at 2.93 to 3.02 Å and 2 Zr at 3.23 Å [anticuboctahedron]", "Ag": "7 Ag (4 at 2.91, 1 at 3.07 and 2 at 3.16 Å) and 5 Zr at 2.93 to 3.02 Å [anticuboctahedron]"}, "lowest_mixture_of_other_formulas": [{"formula": "ZrAg", "space_group": "P4/nmm", "share_of_atoms": 0.667, "formation_energy_eV_per_atom": -0.123, "structure_is_from": "the Materials Project"}, {"formula": "Ag", "share_of_atoms": 0.333}], "energy_above_that_mixture_meV_per_atom": 27}, "structure": {"cell": {"a": 8.955, "b": 5.091, "c": 4.952}, "sites": [["Zr", "4c", 0, 0.2035, 0.25], ["Ag", "8g", 0.1716, 0.6925, 0.25]], "relaxed_in": "r²SCAN", "before_relaxation": {"source": "a calculated one from the Alexandria database", "space_group": "Cmcm", "cell": {"a": 9.02, "b": 5.12, "c": 5.005}, "sites": [["Zr", "4c", 0, 0.2138, 0.25], ["Ag", "8g", 0.1709, 0.7029, 0.25]]}}, "notes_on_the_results": {"notes": ["Another structure of this formula, one from Alexandria in space group P6/mmm, lies 7 meV per atom below the crystal. That structure has a formation energy of −0.062 eV per atom and 18.6 Å³ per atom, and is listed with 3 atoms in its primitive cell. On its own mesh of k-points, that structure's gap is zero in r²SCAN.", "Another structure of this formula, one from the Materials Project in space group I4/mmm, lies 10 meV per atom above the crystal.", "Its electrons could fill whole bands, but these overlap the next by at least 0.97 eV."]}, "run_times": {"relaxation_and_ground_state": ["The learned potential PET-MAD, first guess at the structure, which DFT may not use (6 atoms): 13 s on 4 vCPUs (AMD EPYC).", "r²SCAN single point, 6 runs (6 atoms): from 5 s (448 k-points, light settings) to 33 s (512 k-points, spin-polarised, light settings) on 4 vCPUs, summing to 2.2 min.", "r²SCAN single point, 8 runs (spin-polarised): from 7 s (12 atoms, 224 k-points, light settings) to 36 s (12 atoms, 400 k-points) on 16 vCPUs, summing to 2.2 min.", "r²SCAN relaxation, 2 runs (spin-polarised): 12 s (6 atoms, 360 k-points, 5 steps) and 18 s (12 atoms, 400 k-points, 4 steps) on 16 vCPUs (AMD EPYC).", "r²SCAN single point (6 atoms, 448 k-points, spin-polarised, light settings): 73 s on 4 vCPUs (Intel Xeon).", "r²SCAN single point (12 atoms, 224 k-points, spin-polarised, light settings): 19 s on 16 vCPUs (AMD EPYC).", "r²SCAN single point with band energies (12 atoms, 400 k-points, bands at 195 k-points, spin-polarised): 22 s on 16 vCPUs (AMD EPYC).", "Together these used 69 vCPU-minutes."]}}